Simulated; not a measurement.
{"formula": "Mg2CdZnSe4", "space_group": "I-42m", "property": "point defect", "of": {"defect": "Zn on Mg's site"}, "method": {"name": "r²SCAN+rVV10 supercell at one k-point, searched from several starting structures in PBEsol, corrected for its size, and set against HSE06's band edges", "program": "VASP 6.6.1, with our DFT code for the band edges and the permittivity, and pydefect 0.10.1 for the correction", "known_error": "This sort of defect wasn't checked systematically, but donors' levels deeper than 0.1 eV were 0.4 eV from measured ones on average, and anion vacancies' 0.6 eV; formation energies were 0.5 eV off for Schottky and Frenkel pairs, nearly all in halides, and a like calculation of neutral oxygen vacancies was 0.8 eV off."}, "notes": ["Charges from +2 to −2 were calculated, in a supercell of 48 atoms whose images lie 11.0 Å apart. There, at one mean-value k-point, away from Γ, VASP relaxed 16 defect structures with PBEsol, and then, with r²SCAN+rVV10, the best at each charge that the defect held. A relaxation stops, often at its first step in the second functional, once it is predicted to gain under 4 meV more in the first or 8 meV in the second, and that gain is counted. One that runs out of steps may have up to 50 meV left. The size correction (after Kumagai and Oba) uses a static permittivity of 7.9 to 8.1 by axis.", "An electron that might trap itself beside it wasn't sought. Only the nearest neighbours are listed, so longer bonds may be left out. HSE06 often makes so wide a gap too narrow, by a few tenths of an eV or, in the widest, by over 2 eV, so levels may lie further from one edge or both than is given, and one just inside the true gap may be missed. The edges' error also passes into the formation energies of charged states, and of those with a shallow or localised carrier.", "The remaining notes are on the crystal's structure and ground state.", "The gap in r²SCAN+rVV10 is typically 20 to 30% too narrow, by our tests."], "structure": {"cell": {"a": 5.918, "c": 11.706}, "sites": [["Mg", "4d", 0, 0.5, 0.25], ["Cd", "2a", 0, 0, 0], ["Zn", "2b", 0, 0, 0.5], ["Se", "8i", 0.2359, 0.2359, 0.3755]], "relaxed_in": "r²SCAN+rVV10", "starting_structure": "a calculated one from the Alexandria database"}, "values": {"host_band_gap_eV": 2.71, "stable_charges": [0], "transition_levels": [], "formation_energy_with_fermi_level_at_valence_band_top_eV": {"+2": 0.54, "0": 0.02}, "formation_energy_with_fermi_level_in_mid_gap_eV": 0.02, "growth_for_these_energies": {"favours_the_defect": "most", "chemical_potentials_from_elements_at_0_K_eV": {"Zn": -0.2, "Mg": -1.49}, "in_equilibrium_with": ["the phases into which the crystal would decompose, in its place", "solid MgSe from the Materials Project", "solid ZnSe from the Materials Project"]}}, "ground_state": {"method": "r²SCAN+rVV10", "program": "our DFT code", "energy_above_hull_meV_per_atom": 20, "magnetic_order": "none"}, "notes_on_the_results": {"notes": ["Aligned by the mean electrostatic potential, HSE06's valence-band top lies 0.32 eV below r²SCAN+rVV10's, and its conduction-band bottom 0.17 eV above r²SCAN+rVV10's, whose gap is 2.22 eV with the supercell's settings. Unless it is said below, a deep level stays put while those edges move, so its depth changes by that edge's shift.", "The defect is neutral at every Fermi level, with no level in the gap. No positive state was found to be stable in the gap (though the crossing (+2/0) lies only 0.26 eV inside the valence band).", "At a charge of 0, it has 4 Se at 2.46 Å, where Mg had 4 Se at 2.56 Å.", "At a charge of +2 it or the atoms near it can rearrange, but the best such structure that was found misses being stable by 0.52 eV where it comes nearest: it has 4 Se at 2.35 to 2.57 Å, where Mg had 4 Se at 2.56 Å, and lies 0.5 Å off the site, and one Se atom has moved 1.0 Å off its site, and two Se have formed a bond of 2.45 Å.", "These energies put the crystal 20 meV per atom above its competing phases of other formulas, which is within the functional's error, so it is taken as level with them, which narrows the chemical potentials' range or fixes them."]}, "run_times": {"this_property": ["Our DFT code, r²SCAN single point, 2 runs (8 atoms): 6 s (75 k-points) and 11 s (200 k-points) on 4 vCPUs.", "Our DFT code, r²SCAN single point with band energies, 3 runs (8 atoms): from 5 s (75 k-points, bands at 3 k-points) to 17 s (75 k-points, bands at 49 k-points) on 4 vCPUs, summing to 30 s.", "Our DFT code, HSE06 single point (8 atoms, 75 k-points): 55 s on 16 vCPUs (AMD EPYC).", "Our DFT code, r²SCAN DFPT Γ-point phonons, permittivity and Born charges with their ground state (8 atoms, 75 k-points, further k-points of its own for the field's response): 23 s on 16 vCPUs (AMD EPYC).", "pydefect, finite-size charge corrections, 13 runs: 2 to 4 s each on 4 vCPUs (AMD EPYC), summing to 33 s.", "Its runs, timed or not, include those on the perfect crystal, and any on an element, but not those behind its hull of competing phases."]}}